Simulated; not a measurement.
{"formula": "Ag2PdRuF8", "space_group": "P-1", "property": "refractive index and optical absorption", "method": {"name": "r²SCAN by independent particles, moved to HSE06's gap, without excitons, local fields, phonons or spin–orbit coupling", "program": "dft", "known_error": "We have no test on magnets, and in our tests on 54 other crystals with direct gaps over 1.2 eV, it missed the refractive index measured below the gap by 3% on average."}, "notes": ["The onsets share the error of HSE06's gap. In our one test on a magnet of a 4d or 5d metal HSE06's gap was about 2 eV wider than the measured one, and in 44 magnetic insulators of 3d metals it missed by 0.7 eV on average.", "The remaining notes are on the crystal's structure and ground state.", "r²SCAN can choose the wrong magnetic order, or give one to a crystal that really has none."], "caution": "Some of these results are doubtful; see the notes after them.", "values": {"refractive_index_at_long_wavelengths": 1.93, "electronic_permittivity": 3.74, "refractive_index_at_589_nm": 2.16, "refractive_index_at_589_nm_by_polarisation": {"at 42° from a": 1.88, "at 12° from c": 2.25, "at 43° from b": 2.33}, "birefringence_at_long_wavelengths": 0.265, "birefringence_at_589_nm": 0.451, "abbe_number": null, "onset_of_direct_absorption_at_1_per_μm_eV": 2.22, "onset_above_band_gap_eV": 0.01, "onset_of_direct_absorption_at_10_per_μm_eV": 2.83, "direct_absorption_at_589_nm_per_μm": 0, "efficiency_of_an_ideal_solar_cell_0.5_μm_thick_by_direct_absorption_percent": 17.7}, "structure": {"cell": {"a": 4.75, "b": 5.235, "c": 7.03, "alpha": 87.22, "beta": 90.59, "gamma": 87.19}, "sites": [["Ag", "2i", 0.4451, 0.5186, 0.7444], ["Pd", "1a", 0, 0, 0], ["Ru", "1b", 0, 0, 0.5], ["F", "2i", 0.148, 0.1227, 0.7407], ["F", "2i", 0.1112, 0.2962, 0.3497], ["F", "2i", 0.3007, 0.7296, 1.0144], ["F", "2i", 0.3385, 0.8036, 0.4614]], "relaxed_in": "r²SCAN", "starting_structure": "a calculated one from the Alexandria database"}, "ground_state": {"method": "r²SCAN", "program": "dft", "energy_above_hull_meV_per_atom": 36, "magnetic_order": "antiferromagnetic"}, "notes_on_the_results": {"notes": ["Every transition is moved up by 1.48 eV, which makes the least direct gap 2.21 eV, as in HSE06. That is also its band gap, to within 0.02 eV.", "The transition across r²SCAN's least direct gap is forbidden or nearly so: its Kane energy 2|p|²/m is under 0.01 eV. No transition at that point up to 3.0 eV higher has a mean Kane energy of 1 eV.", "Some polarisation reaches 1 per μm at 2.21 eV, and at 2.54 eV all of them do, a spread of 0.32 eV. The first polarisation lies at 34° from c and the last at 46° from a, 83° apart.", "Up to 9 eV, the mean ε₂, smoothed, has 5 peaks, of which the lowest in energy and the most prominent are 3.1 at 3.1 eV, 3.1 at 3.7 eV, 1.7 at 6.1 eV and 1.8 at 7.3 eV.", "The mean index rises by 0.2256 from 656 to 486 nm, for an Abbe number of 5.2, which doesn't count, since the crystal absorbs at or near those wavelengths.", "Sunlight (AM1.5G) offers 10.5 mA/cm² above the band gap of 2.20 eV, of which a film 500 nm thick on a mirror, with no reflection at its front, absorbs 10.1. With only the radiative loss of a perfect absorber with that gap, a film's efficiency would be 17.7%. That is as uncertain as the absorption near the edge.", "The shift exceeds the gap that it corrects, so the strength of the absorption near the edge is uncertain. Where that absorption is strong, the index is uncertain too, even at long wavelengths. In a magnet one shift for all transitions is crude, and those within an ion's own shell, which colour many such crystals, are missing.", "The remaining notes are on the crystal's structure and ground state.", "Without a U, the gap in r²SCAN of a compound with moments on an open d shell can be several times too narrow.", "The ground state leaves out spin–orbit coupling, which is strong on Ru, and can change or remove the moments, and with them the order and any gap."]}, "run_times": {"this_property": ["HSE06 single point with band energies (24 atoms, 24 k-points, bands at 7 k-points, spin-polarised): 2.3 min on 16 vCPUs (AMD EPYC).", "r²SCAN single point with independent-particle optics, 2 runs (24 atoms, 112 k-points, spin-polarised): 74 s (1 k-point for the optics, 52 empty bands) and 37 min (94 empty bands) on 16 vCPUs (AMD EPYC).", "Together these used 11 vCPU-hours."]}}